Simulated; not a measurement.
{"property": "segregation of a dopant, solute or vacancy to a planar fault", "host": "Cu", "host_structure": "fcc", "fault": "intrinsic stacking fault on (1 1 1)", "guest": "V on a site of Cu", "series": ["Guests on sites of Cu at the intrinsic stacking fault on (1 1 1) in fcc Cu"], "definition": "A segregation energy is that of the cell with the guest at a site, less that with it at the reference, 11.4 Å from the fault's middle. A negative one means that the fault binds the guest.", "method": "r²SCAN, with plane waves and PAW, in a fixed periodic cell of 132 sites, in which the faults lie 23 Å apart and the guest 8.8 Å from its images. The learned potential PET-MAD, which knows no charge, relaxed 15 starts, with the guest or its neighbours pushed off each site. r²SCAN relaxed every atom, from each ideal site, keeping each start's symmetry. The plane waves faded out smoothly about a cutoff of 450 eV, with Gaussian smearing of 0.2 eV, and energies are taken to zero width. It was relaxed on 4×4×1 k-points, and its energy is on 7×7×2. The DFT code's search for lower electronic states ran on each final structure, on the coarser mesh, and included magnetic ones. PBEsol and RPBE repeated the main sites as single points on r²SCAN's structures, at 360 and 360 eV. The structures were scaled by 0.997 for PBEsol and 1.027 for RPBE, which brings the pure host to that functional's own volume. There is no spin–orbit coupling, and no vibration or temperature. Neighbours are listed out to 3.08 Å, or to 1.22 times the nearest one's distance if that is more.", "known_errors": "No segregation energy has been checked directly. The changes that they imply in an intrinsic fault's energy missed their check against four measured alloys of Cu and Ag, with 5 to 10% of solute: all fell, as measured, but the median error was 75% (8 mJ/m²), and the three of Cu fell too far. Wider or longer cells, or denser k-meshes, moved the energies of ten substitutional solutes in nonmagnetic elemental metals by 0.005 eV (5%) on average, and at most by 0.02. Larger cells weren't tried in compounds. A search with three times the starts and no symmetry changed one of 13 cases drawn at random, none of them an interstitial, by over 0.01 eV. That was Ni in TiN, by 0.06, which can leave its site in several directions. A metal's expansion is an estimate, corrected by the finer mesh's stress and a guessed stiffness, and can differ by 0.05 Å from its relaxed structure's.", "segregation_energy_on_the_site_nearest_the_fault's_middle_eV": {"r2SCAN": 0.02, "PBEsol": 0.027, "RPBE": 0.017}, "agreement": "The methods agree on the sign. They span 0.01, or 47% of their mean size.", "lowest_site_near_the_fault": {"height_ang": -3.1, "segregation_energy_eV": {"r2SCAN": -0.01, "PBEsol": -0.011, "RPBE": -0.004}}, "sites": [{"height_ang": -1.04, "segregation_energy_eV": {"r2SCAN": 0.02, "PBEsol": 0.027, "RPBE": 0.017}, "r2SCAN": {"without_the_guest": {"stacking": "hexagonal", "neighbours_ang": "9 Cu at 2.529, 3 Cu at 2.535", "bader_charge_e": 0.0}, "neighbours_ang": "6 Cu at 2.559, 6 Cu at 2.571", "move_off_the_site_ang": 0.0, "bader_charge_e": 1.01, "moment_muB": 2.08, "segregation_on_the_coarser_mesh_eV": 0.033}}, {"height_ang": -3.1, "segregation_energy_eV": {"r2SCAN": -0.01, "PBEsol": -0.011, "RPBE": -0.004}, "r2SCAN": {"without_the_guest": {"stacking": "cubic", "neighbours_ang": "12 Cu at 2.528", "bader_charge_e": 0.0}, "neighbours_ang": "6 Cu at 2.557, 6 Cu at 2.566", "move_off_the_site_ang": 0.0, "bader_charge_e": 1.02, "moment_muB": 2.01, "segregation_on_the_coarser_mesh_eV": -0.011}}, {"height_ang": -5.17, "segregation_energy_eV": {"r2SCAN": -0.01}, "r2SCAN": {"without_the_guest": {"stacking": "cubic", "neighbours_ang": "12 Cu at 2.528", "bader_charge_e": 0.0}, "neighbours_ang": "6 Cu at 2.557, 6 Cu at 2.564", "move_off_the_site_ang": 0.0, "bader_charge_e": 1.02, "moment_muB": 2.01, "segregation_on_the_coarser_mesh_eV": -0.002}}, {"height_ang": -9.3, "segregation_energy_eV": {"r2SCAN": -0.001}, "r2SCAN": {"without_the_guest": {"stacking": "cubic", "neighbours_ang": "12 Cu at 2.528", "bader_charge_e": 0.0}, "neighbours_ang": "6 Cu at 2.557, 6 Cu at 2.564", "move_off_the_site_ang": 0.0, "bader_charge_e": 1.01, "moment_muB": 2.01, "segregation_on_the_coarser_mesh_eV": -0.003}}, {"height_ang": 11.36, "role": "the reference", "stands_at_eV": 0.0, "r2SCAN": {"without_the_guest": {"stacking": "cubic", "neighbours_ang": "12 Cu at 2.528", "bader_charge_e": 0.0}, "neighbours_ang": "6 Cu at 2.557, 6 Cu at 2.564", "move_off_the_site_ang": 0.0, "bader_charge_e": 1.02, "moment_muB": 2.01}}], "change_in_the_fault's_energy_for_each_percent_of_those_sites_mJ_per_m2": {"about": "It's an estimate for dilute guests spread at random, with no segregation. One part sums the energies on the 6 atomic planes of Cu nearest the fault, and is uncertain by about 0.9, from the reference alone. The other is from the fault's own stress, as each per cent changes the lattice by +0.113%, taken as alike along all axes.", "r2SCAN": 0.4, "its_parts": {"from_the_sites": 0.0, "from_the_lattice": 0.4}}, "relaxation_volume_at_the_reference_from_the_cell's_pressure_r2SCAN_ang3": 3.9, "clean_fault_r2SCAN": {"energy_mJ_per_m2": 50.4, "expansion_along_the_normal_ang": 0.01, "volume_for_each_site_ang3": 11.43}, "perfect_crystal_r2SCAN": {"space_group": "Fm-3m (225)", "unstrained_cell_to_which_the_indices_refer": {"a_ang": 3.576, "b_ang": 3.576, "c_ang": 3.576, "alpha": 90.0, "beta": 90.0, "gamma": 90.0}, "bulk_modulus_at_fixed_shape_and_sites_GPa": 162}, "structures_r2SCAN": {"about": "The atoms are those nearest the guest, in Å from it, with z along the fault's normal.", "cell_ang": [[7.585, -4.379, 0.0], [0.0, 8.759, 0.0], [0.0, 0.0, 22.719]], "at_a_height_of_-1.04_ang": ["V 0.000 0.000 0.000", "Cu 1.291 2.209 -0.002", "Cu 2.559 0.014 -0.002", "Cu -1.268 -2.223 -0.002", "Cu 1.268 -2.223 -0.002", "Cu -2.559 0.014 -0.002", "Cu -1.291 2.209 -0.002", "Cu 1.281 0.740 2.103", "Cu 0.000 -1.480 2.103", "Cu -1.281 0.740 2.103", "Cu 1.280 0.739 -2.105", "Cu 0.000 -1.478 -2.105", "Cu -1.280 0.739 -2.105", "Cu -2.514 -1.451 -2.066", "Cu 2.514 -1.451 -2.066", "Cu 0.000 2.902 -2.066", "Cu -2.515 -1.452 2.070", "Cu 2.515 -1.452 2.070", "Cu 0.000 2.904 2.070", "Cu 0.000 0.000 4.152", "Cu -3.782 -2.183 -0.002", "Cu 0.000 4.367 -0.002", "Cu 3.782 -2.183 -0.002", "Cu 1.261 -3.662 -2.077", "Cu 1.263 -3.661 2.079", "Cu -2.541 2.923 -2.077", "Cu -2.539 2.924 2.079", "Cu -1.264 -0.730 -4.151", "Cu 0.000 1.460 -4.151", "Cu 1.264 -0.730 -4.151"], "at_the_reference": ["V 0.000 0.000 0.000", "Cu 1.279 2.215 0.000", "Cu 2.557 0.000 0.000", "Cu -1.279 -2.215 0.000", "Cu 1.279 -2.215 0.000", "Cu -2.557 0.000 0.000", "Cu -1.279 2.215 0.000", "Cu 1.281 0.739 -2.095", "Cu -1.281 -0.739 2.095", "Cu 1.281 -0.739 2.095", "Cu 0.000 -1.479 -2.095", "Cu 0.000 1.479 2.095", "Cu -1.281 0.739 -2.095", "Cu 2.518 1.454 2.064", "Cu -2.518 -1.454 -2.064", "Cu 0.000 -2.908 2.064", "Cu 2.518 -1.454 -2.064", "Cu -2.518 1.454 2.064", "Cu 0.000 2.908 -2.064", "Cu 3.793 2.190 0.000", "Cu 0.000 4.379 0.000", "Cu 3.793 -2.190 0.000", "Cu 2.538 -2.923 2.071", "Cu 1.263 -3.660 -2.071", "Cu -1.263 3.660 2.071", "Cu -2.538 2.923 -2.071", "Cu 1.264 0.730 4.143", "Cu -1.264 -0.730 -4.143", "Cu 0.000 -1.460 4.143", "Cu 1.264 -0.730 -4.143"]}, "run_times": ["r²SCAN relaxation of the perfect crystal, in the DFT code (1 atoms): 12 s on 8 vCPUs (AMD EPYC).", "r²SCAN relaxation of a fault, with single points of it and of the perfect crystal, in the DFT code (11 atoms): 221 s on 16 vCPUs (AMD EPYC).", "a search of a guest's sites and forms on the learned potential PET-MAD (132 atoms): 75 s on 16 vCPUs (AMD EPYC).", "r²SCAN runs of the wide cell without a guest, in the DFT code, 2 runs (132 atoms): 43 to 160 s each on 16 vCPUs (AMD EPYC).", "r²SCAN relaxation and single point of a guest at one site, in the DFT code, 5 runs (132 atoms): 417 to 928 s each on 16 vCPUs (AMD EPYC).", "PBEsol search for the perfect crystal's volume, in the DFT code (1 atoms): 4 s on 8 vCPUs (AMD EPYC).", "PBEsol single points on r²SCAN's structures, in the DFT code, 3 runs (132 atoms): 238 to 486 s each on 16 vCPUs (AMD EPYC).", "RPBE search for the perfect crystal's volume, in the DFT code (1 atoms): 6 s on 8 vCPUs (AMD EPYC).", "RPBE single points on r²SCAN's structures, in the DFT code, 3 runs (132 atoms): 214 to 481 s each on 16 vCPUs (AMD EPYC)."]}